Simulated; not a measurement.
{"material": "amorphous SiO₂/largely crystalline HfO₂ with an oxide layer of 75% Sr and 25% Sc", "family": "dipole layers between amorphous silica and largely crystalline hafnia", "design": {"dopant": "Sc", "codopant": "Sr", "share": 75}, "added_cations_1e14_per_cm2": {"Sc": 1.81, "Sr": 5.44}, "method": "Learned potentials made this structure. NEP89 quenched the two films, and PET-MAD relaxed them, and then, with every mass set to 25 u, melted the middle of the stack at 5000 K, held it at 3200 K for 4.5 ps, cooled it to 1400 K in 9 ps and then to 100 K, and relaxed it. r²SCAN at 500 eV (PAW, Γ point, dipole correction) then relaxed it for up to 12 steps, towards 0.12 eV/Å. Atoms tagged 0 stayed where the potentials put them, and those tagged 2 moved as one body. The undoped stacks' and crystalline oxides' values were calculated beforehand in the DFT code, with the same PAW files. A threshold shift is the vacuum step of a blank, which is the same stack with a layer of HfO₂, less this stack's.", "check_against_measurements": "This method missed its check: for six elements, differences between mean shifts were 0.32 V off, where 0.25 was allowed and predicting no change gives 0.44. That supports a large change's direction, and not its size. The other quantities are unchecked. Measured with Sc alone, in other stacks: −0.05 V for a whole film of its oxide, with fixed charge taken out (Adachi et al., ECS Transactions 11(4), 157, 2007). Measured with Sr alone, in other stacks: the most negative of five caps of unknown dose (Kirsch et al., Applied Physics Letters, 2008), whose shifts were 0.25 to 0.6 V in size (Sivasubramani et al., VLSI Symposium 2007).", "limits": "There is no silicon channel, gate metal or fixed charge, and the layer was put at the interface by hand. The potentials have no explicit long-range electrostatics. PET-MAD's energies favour large dipoles more than r²SCAN's do, so it probably exaggerates differences between layers. The slab's free faces can set its gap. The melt's height is fixed by an assumed volume for each oxide, which the added thickness mostly repeats.", "note": "This is one small glass. Its step scatters from glass to glass by 0.6 to 1.2 V, depending on the layer, so only the mean of many is a prediction. A state's shares are as the DFT code divides it among the atoms, and another division would give other shares.", "zero_of_the_shifts": "The blank only adds HfO₂ to HfO₂, which should shift nothing, yet its vacuum step lies 0.26 ± 0.05 V from that of the stack with no layer, for an unknown cause. So the zero of these shifts is unsure by about that much, and those from the blank were mostly more negative than the measured ones.", "threshold_shift_of_all_cells_V": {"mean": -0.955, "standard_error": 0.077, "cells": 127, "mean_from_the_stack_with_no_layer": -0.691}, "r2SCAN": {"vacuum_step_hafnia_less_silica_eV": -0.494, "slab_gap_eV": 3.892, "highest_filled_state_shares": {"Si": 0.0, "O": 0.95, "Hf": 0.03, "Sr": 0.02, "Sc": 0.0}, "lowest_empty_state_shares": {"Si": 0.15, "O": 0.62, "Hf": 0.04, "Sr": 0.18, "Sc": 0.01}, "threshold_shift_V": -0.879, "largest_force_left_eV_per_angstrom": 0.112, "dopants": {"Sc": {"effective_coordination_number": 4.24, "oxygen_bond_angstrom": 2.018, "share_of_its_oxygens_on_Si": 0.11, "share_of_its_oxygens_on_Hf": 0.89}, "Sr": {"effective_coordination_number": 5.19, "oxygen_bond_angstrom": 2.543, "share_of_its_oxygens_on_Si": 0.31, "share_of_its_oxygens_on_Hf": 0.69}}, "Si_O_Si_bridges": 45, "oxygens_on_one_Si": 5, "O_O_bonds": 0}, "structure_from_the_learned_potentials": {"cell_angstrom": [10.5, 10.5, 29.0], "elements": "Si Si Si O Si O Si O O O O Si Si Si Si O O Si O Si Si O O Si O Si O O Si O O Si O Si O Si Si O Si Si Si O O O O O O O O Si O O O O Si O O O O O O O O O O O O O O O O O O Hf Hf O O O O O O O O O Hf O O O O O O O O Hf O O O Hf O Hf O O Hf O Hf Hf Hf O O O Hf O O Hf Hf O O Hf O O Hf Hf O O O Hf Hf O O Hf Hf O Hf O O O O Hf Hf O O Hf O O O Sr Sr O Sr Sc O O Sr O O Sr O Sc Sr O O", "tags": "10111100011101110101110110100110100001000111000001010100100100000101011121111211211122212221211122121122112222222211222211212111121121211212122111111111111111111", "positions_angstrom": [[3.014, 6.233, 11.397], [4.583, 10.281, 6.165], [5.776, 7.339, 11.239], [0.423, 0.788, 11.154], [9.267, 9.208, 13.415], [8.425, 3.958, 10.098], [7.96, 3.932, 8.551], [3.571, 0.845, 5.408], [2.392, 4.998, 7.67], [4.446, 6.667, 11.967], [5.837, 6.924, 9.684], [8.489, 6.536, 12.0], [2.43, 1.911, 5.924], [2.021, 0.812, 11.181], [5.226, 2.569, 10.526], [2.8, 0.799, 9.798], [4.439, 0.126, 7.768], [1.619, 3.568, 12.236], [9.932, 1.533, 7.424], [9.346, 3.79, 11.403], [9.321, 0.898, 11.34], [1.88, 7.198, 12.077], [4.771, 2.489, 8.946], [1.228, 8.667, 11.804], [5.16, 1.322, 11.447], [3.667, 1.329, 8.57], [3.068, 6.393, 9.809], [2.744, 3.464, 5.496], [8.448, 7.494, 6.722], [5.89, 8.838, 11.625], [2.423, 2.158, 11.985], [3.612, 7.319, 6.452], [8.958, 6.957, 10.512], [7.721, 10.218, 5.984], [0.664, 5.128, 5.804], [2.115, 6.365, 8.501], [6.062, 6.389, 8.191], [8.978, 2.334, 12.043], [2.249, 4.91, 6.045], [8.604, 1.15, 8.277], [9.87, 1.815, 5.82], [5.624, 3.983, 10.984], [0.416, 8.599, 10.367], [8.864, 9.644, 14.87], [9.361, 3.34, 5.483], [0.924, 1.578, 5.355], [7.606, 2.42, 8.092], [9.434, 7.773, 8.0], [8.337, 8.736, 5.682], [10.078, 7.478, 9.463], [4.711, 6.505, 7.331], [2.752, 4.746, 11.996], [7.852, 10.403, 7.597], [8.586, 2.518, 17.453], [9.651, 4.77, 6.226], [9.295, 4.494, 7.799], [0.639, 6.318, 9.136], [6.132, 10.405, 5.639], [3.072, 6.178, 5.396], [9.037, 5.051, 12.391], [4.128, 8.732, 5.866], [7.008, 7.414, 7.416], [8.808, 6.131, 5.892], [6.715, 4.896, 8.181], [2.352, 7.602, 7.462], [8.722, 10.208, 12.233], [8.712, 0.802, 5.241], [2.42, 9.825, 11.796], [2.51, 1.845, 7.552], [8.768, 0.845, 9.835], [6.891, 6.383, 12.011], [0.449, 3.763, 11.11], [8.627, 1.658, 23.686], [2.052, 3.215, 19.642], [7.627, 0.116, 19.824], [4.504, 8.569, 20.171], [4.046, 5.645, 14.865], [8.596, 3.409, 21.732], [6.377, 5.905, 16.728], [1.845, 5.668, 19.099], [0.942, 8.644, 23.759], [3.842, 0.264, 17.419], [2.013, 1.208, 19.536], [2.136, 9.011, 19.105], [4.751, 5.146, 22.216], [8.63, 8.65, 23.695], [8.594, 10.397, 21.74], [7.262, 4.541, 18.897], [5.871, 3.399, 21.919], [3.381, 1.65, 23.698], [8.599, 6.908, 21.73], [3.585, 3.407, 18.565], [0.626, 6.902, 21.93], [0.568, 5.428, 17.364], [1.093, 3.758, 13.716], [9.275, 4.85, 16.47], [3.382, 8.641, 23.686], [7.34, 6.899, 23.312], [0.442, 3.427, 18.464], [10.007, 5.154, 22.217], [4.647, 1.631, 20.195], [2.809, 1.018, 14.939], [7.335, 3.404, 23.312], [3.347, 6.88, 21.738], [9.147, 7.046, 19.615], [3.937, 10.404, 19.391], [10.007, 8.649, 22.229], [3.341, 10.403, 21.741], [3.342, 3.39, 21.732], [3.38, 5.137, 23.692], [10.007, 1.652, 22.224], [0.94, 1.652, 23.754], [0.937, 5.152, 23.75], [7.338, 10.401, 23.32], [3.0, 7.239, 19.543], [4.218, 7.097, 17.932], [0.619, 3.402, 21.933], [2.091, 10.397, 23.329], [6.191, 8.647, 23.744], [0.62, 10.399, 21.946], [8.952, 3.238, 19.336], [4.74, 7.24, 15.959], [6.186, 5.15, 23.741], [6.627, 3.342, 14.99], [8.627, 5.158, 23.683], [0.401, 10.405, 19.051], [5.553, 3.257, 19.37], [8.826, 7.615, 13.16], [5.994, 10.268, 18.856], [2.09, 6.894, 23.323], [2.511, 10.112, 16.167], [9.685, 5.117, 20.086], [4.75, 1.651, 22.222], [10.052, 8.756, 20.163], [6.188, 1.657, 23.745], [7.277, 2.051, 19.858], [7.39, 7.636, 19.087], [4.758, 8.645, 22.219], [7.361, 3.995, 16.667], [5.866, 10.4, 21.935], [9.898, 1.508, 20.108], [2.091, 3.398, 23.321], [5.872, 6.896, 21.921], [4.904, 5.188, 20.066], [0.986, 6.577, 15.76], [0.116, 2.415, 15.982], [8.505, 7.366, 15.987], [5.886, 2.756, 17.502], [5.664, 4.614, 13.262], [2.019, 5.385, 14.716], [3.375, 8.556, 15.26], [0.374, 9.082, 13.099], [4.672, 10.054, 13.13], [8.852, 10.287, 18.364], [6.184, 8.486, 15.561], [3.909, 2.868, 16.217], [0.796, 0.179, 17.111], [6.036, 6.302, 18.745], [7.052, 0.212, 16.62], [1.823, 4.171, 16.252], [10.006, 7.091, 17.891]]}, "structure_after_r2SCAN": {"cell_angstrom": [10.5, 10.5, 29.0], "elements": "Si Si Si O Si O Si O O O O Si Si Si Si O O Si O Si Si O O Si O Si O O Si O O Si O Si O Si Si O Si Si Si O O O O O O O O Si O O O O Si O O O O O O O O O O O O O O O O O O Hf Hf O O O O O O O O O Hf O O O O O O O O Hf O O O Hf O Hf O O Hf O Hf Hf Hf O O O Hf O O Hf Hf O O Hf O O Hf Hf O O O Hf Hf O O Hf Hf O Hf O O O O Hf Hf O O Hf O O O Sr Sr O Sr Sc O O Sr O O Sr O Sc Sr O O", "tags": "10111100011101110101110110100110100001000111000001010100100100000101011121111211211122212221211122121122112222222211222211212111121121211212122111111111111111111", "positions_angstrom": [[3.037, 6.269, 11.382], [4.583, 10.281, 6.165], [5.785, 7.384, 11.214], [0.434, 0.814, 11.158], [9.323, 9.227, 13.403], [8.411, 3.974, 10.095], [7.96, 3.932, 8.551], [3.571, 0.845, 5.408], [2.392, 4.998, 7.67], [4.463, 6.711, 11.94], [5.842, 6.926, 9.673], [8.509, 6.575, 12.006], [2.43, 1.911, 5.924], [2.035, 0.843, 11.166], [5.22, 2.619, 10.522], [2.793, 0.778, 9.772], [4.439, 0.126, 7.768], [1.598, 3.603, 12.178], [9.932, 1.533, 7.424], [9.341, 3.813, 11.391], [9.332, 0.914, 11.334], [1.892, 7.25, 11.991], [4.771, 2.489, 8.946], [1.254, 8.715, 11.748], [5.149, 1.415, 11.494], [3.667, 1.329, 8.57], [3.092, 6.362, 9.784], [2.744, 3.464, 5.496], [8.448, 7.494, 6.722], [5.899, 8.895, 11.536], [2.436, 2.228, 11.888], [3.612, 7.319, 6.452], [8.988, 6.981, 10.519], [7.721, 10.218, 5.984], [0.664, 5.128, 5.804], [2.115, 6.365, 8.501], [6.062, 6.389, 8.191], [8.986, 2.352, 12.024], [2.249, 4.91, 6.045], [8.604, 1.15, 8.277], [9.87, 1.815, 5.82], [5.638, 4.048, 10.906], [0.43, 8.657, 10.309], [8.991, 9.687, 14.864], [9.361, 3.34, 5.483], [0.924, 1.578, 5.355], [7.606, 2.42, 8.092], [9.434, 7.773, 8.0], [8.337, 8.736, 5.682], [10.092, 7.501, 9.46], [4.711, 6.505, 7.331], [2.717, 4.809, 12.019], [7.852, 10.403, 7.597], [8.798, 2.411, 17.271], [9.651, 4.77, 6.226], [9.295, 4.494, 7.799], [0.644, 6.332, 9.138], [6.132, 10.405, 5.639], [3.072, 6.178, 5.396], [9.003, 5.063, 12.385], [4.128, 8.732, 5.866], [7.008, 7.414, 7.416], [8.808, 6.131, 5.892], [6.715, 4.896, 8.181], [2.352, 7.602, 7.462], [8.742, 10.22, 12.23], [8.712, 0.802, 5.241], [2.446, 9.863, 11.769], [2.51, 1.845, 7.552], [8.781, 0.838, 9.829], [6.911, 6.466, 12.009], [0.432, 3.818, 11.05], [8.824, 1.529, 23.498], [2.278, 3.105, 19.501], [7.841, -0.006, 19.638], [4.722, 8.425, 19.978], [4.276, 5.506, 14.718], [8.793, 3.28, 21.543], [6.587, 5.785, 16.515], [2.126, 5.46, 18.999], [1.139, 8.515, 23.571], [4.006, 0.175, 17.245], [2.212, 1.076, 19.371], [2.352, 8.872, 18.915], [4.948, 5.017, 22.027], [8.827, 8.522, 23.507], [8.791, 10.269, 21.551], [7.47, 4.423, 18.722], [6.068, 3.271, 21.731], [3.578, 1.522, 23.51], [8.796, 6.78, 21.542], [3.803, 3.251, 18.404], [0.823, 6.774, 21.742], [0.829, 5.291, 17.262], [1.057, 3.711, 13.655], [9.501, 4.806, 16.4], [3.579, 8.513, 23.498], [7.537, 6.771, 23.124], [0.665, 3.286, 18.311], [10.204, 5.026, 22.029], [4.859, 1.501, 20.009], [2.998, 0.852, 14.748], [7.532, 3.275, 23.124], [3.544, 6.751, 21.55], [9.382, 6.909, 19.443], [4.142, 10.279, 19.218], [10.204, 8.52, 22.04], [3.538, 10.274, 21.553], [3.539, 3.262, 21.544], [3.577, 5.008, 23.504], [10.204, 1.523, 22.036], [1.137, 1.524, 23.566], [1.134, 5.023, 23.562], [7.535, 10.273, 23.132], [3.229, 7.102, 19.368], [4.43, 6.962, 17.741], [0.816, 3.273, 21.745], [2.288, 10.269, 23.141], [6.388, 8.518, 23.555], [0.817, 10.27, 21.758], [9.176, 3.117, 19.16], [4.942, 7.137, 15.787], [6.383, 5.022, 23.553], [6.986, 3.192, 14.804], [8.824, 5.03, 23.494], [0.611, 10.274, 18.878], [5.766, 3.13, 19.188], [8.888, 7.636, 13.162], [6.199, 10.148, 18.68], [2.287, 6.765, 23.134], [2.69, 9.971, 16.011], [9.922, 4.988, 19.894], [4.947, 1.522, 22.033], [10.22, 8.654, 19.987], [6.385, 1.528, 23.556], [7.486, 1.927, 19.654], [7.685, 7.461, 18.706], [4.955, 8.517, 22.031], [7.609, 3.911, 16.488], [6.063, 10.272, 21.747], [10.086, 1.375, 19.92], [2.288, 3.269, 23.132], [6.069, 6.767, 21.733], [5.112, 5.072, 19.875], [1.374, 6.462, 15.72], [0.297, 2.293, 15.828], [8.637, 7.413, 16.089], [6.11, 2.672, 17.306], [5.918, 4.53, 13.212], [2.259, 5.226, 14.616], [3.59, 8.461, 15.068], [0.417, 9.119, 13.053], [4.716, 10.045, 13.142], [9.045, 10.166, 18.165], [6.369, 8.407, 15.435], [4.085, 2.678, 16.102], [0.992, 0.057, 16.943], [6.249, 6.16, 18.537], [7.267, 0.266, 16.462], [2.043, 3.988, 16.12], [10.379, 7.012, 17.803]]}, "run_times": ["melt and quench of 2 cells with the learned potential PET-MAD, 64 runs (161 atoms): 1,983 to 5,101 s each on 4 vCPUs (AMD EPYC, Intel Xeon).", "r²SCAN relaxation, 127 runs (161 atoms): 94 to 748 s each on 16 vCPUs (AMD EPYC, Intel Xeon).", "HSE06 single point, 4 runs (161 atoms): 388 to 964 s each on 16 vCPUs (AMD EPYC, Intel Xeon)."]}